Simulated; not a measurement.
{"formula": "CuBr", "space_group": "F-43m", "property": "the elastic constants, and the bulk, shear and Young's moduli, in HSE06+D3", "method": {"name": "small strains in HSE06, starting from the crystal as relaxed in HSE06+D3", "program": "dft", "run_in": "HSE06+D3", "as_run": ["The DFT code strained the relaxed crystal in HSE06+D3. Its stresses are corrected for a coarse k-mesh by runs of r²SCAN+rVV10."], "in_general": "The crystal is relaxed in HSE06, with D3 dispersion if its ground state is in HSE06+D3 or has layers, chains or molecules, and strained slightly along each independent direction, in its magnetic order. Each cell's atoms are relaxed on a coarse k-mesh, and r²SCAN's change of stress on a fine one corrects for that, except in magnetic, correlated or nearly gapless insulators. The moduli are Hill's means at 0 K. The DFT code relaxes the crystal and each strained cell's atoms, and gives the stresses. Our own scripts combine them and fit the constants."}, "notes": ["The DFT code strained the relaxed crystal in HSE06+D3. Its stresses are corrected for a coarse k-mesh by runs of r²SCAN+rVV10."], "values": {"bulk_modulus_in_HSE06+D3_in_GPa": 50, "shear_modulus_in_HSE06+D3_in_GPa": 10, "Young's_modulus_in_HSE06+D3_in_GPa": 29}, "structure": {"cell": {"a": 5.621}, "sites": [["Cu", "4a", 0, 0, 0], ["Br", "4c", 0.25, 0.25, 0.25]], "relaxed_in": "HSE06+D3", "starting_structure": "a measured one from the Crystallography Open Database"}, "notes_on_the_results": {"notes": ["Elastic constants in GPa (atoms relaxed under strains of about 1%): C₁₁ = 57.7, C₁₂ = 46.5, C₄₄ = 15.9.", "A polycrystal, by Hill's mean: bulk modulus 50.2 GPa, shear modulus 10.5 GPa, Young's modulus 29.4 GPa, Poisson's ratio 0.40.", "Held at the hybrid's lattice and not its own, and with its atoms relaxed, r²SCAN+rVV10 gives a bulk modulus of 52.9 GPa and a shear modulus of 10.6 GPa."]}, "run_times": {"this_calculation": ["r²SCAN+rVV10 relaxation in a fixed cell for the elastic constants, 3 runs (2 atoms, 11×11×11 k-mesh): from 5 s (1 step) to 22 s (3 steps) on 4 vCPUs (Intel Xeon), summing to 49 s.", "HSE06+D3 relaxation in a fixed cell for the elastic constants, 2 runs (2 atoms, 6×6×6 k-mesh): 22 s (3 steps) and 82 s (2 steps) on 16 vCPUs (Intel Xeon).", "r²SCAN+rVV10 single point for the elastic constants, 4 runs (2 atoms): from 9 s (6×6×6 k-mesh) to 18 s (11×11×11 k-mesh) on 4 vCPUs (Intel Xeon), summing to 53 s.", "Together these used 35 vCPU-minutes."]}}